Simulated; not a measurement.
{"formula": "V4O3F9", "space_group": "P1", "property": "effective masses", "method": {"name": "r²SCAN+U without spin–orbit coupling or phonons, as the bare bands' conductivity masses, averaged over each edge's carriers at 300 K", "program": "The DFT code and BoltzTraP2 26.3.1"}, "notes": ["A carrier's mass is the harmonic mean over directions.", "The distance to the next band is the least at one k-point, among the states within 0.1 eV of the edge.", "A density-of-states mass is that of one band with both spins which would hold as many carriers.", "The moments are held in their order, which a real crystal may have lost at 300 K. Another order, even of nearly the same energy, can halve or double a heavy mass.", "These masses can depend strongly on the U, and with the same U two codes differed by a quarter in one of our tests. Real carriers in such a crystal may hop as small polarons, which are left out.", "Coordinates of k are in the reciprocal axes of the conventional cell.", "The remaining notes are on the crystal's structure and ground state.", "In our tests on five chlorides and bromides, the gap in r²SCAN with a U was up to 1.5 eV too narrow. We have tested no fluoride, whose gap may be several eV too narrow.", "r²SCAN+U can choose the wrong magnetic order, or give one to a crystal that really has none."], "caution": "Some of these results are doubtful; see the notes after them.", "structure": {"cell": {"a": 5.102, "b": 5.323, "c": 7.399, "alpha": 92.54, "beta": 90.24, "gamma": 90.41}, "sites": [["V", "1a", 0, 0, 0], ["V", "1a", 0.0041, 0.0253, 0.5094], ["V", "1a", 0.4733, 0.4812, 0.0022], ["V", "1a", 0.5137, 0.5166, 0.4974], ["O", "1a", 0.1862, 0.2718, 0.5431], ["O", "1a", 0.251, 0.1877, 0.9661], ["O", "1a", 0.758, 0.7006, 0.4629], ["F", "1a", 0.0771, 0.9611, 0.2556], ["F", "1a", 0.1745, 0.6834, 0.9466], ["F", "1a", 0.2613, 0.7737, 0.5663], ["F", "1a", 0.3735, 0.4964, 0.2537], ["F", "1a", 0.5776, 0.4737, 0.7531], ["F", "1a", 0.6866, 0.7894, 0.0446], ["F", "1a", 0.6829, 0.196, 0.4457], ["F", "1a", 0.7679, 0.282, 0.0634], ["F", "1a", 0.8679, -0.0032, 0.7523]], "relaxed_in": "r²SCAN+U (U = 1 eV on V)", "starting_structure": "a calculated one from the Alexandria database"}, "values": {"electron_mass_mₑ": 11, "electron_masses_by_direction_mₑ": {"at 14° from [110]": 6.0, "at 17° from [1−10]": 16, "at 6° from the normal to the ab plane": 25}, "electron_density_of_states_mass_mₑ": 5.6, "effective_density_of_conduction_states_at_300_K_per_cm3": 3.3e+20, "conduction_bottom_at": "zone-boundary point k = (0, 0, 0.5)", "distance_to_the_next_conduction_band_of_its_spin_eV": 0.33, "distance_to_the_conduction_bottom_of_the_other_spin_eV": 0.43, "hole_mass_mₑ": 7.3, "hole_masses_by_direction_mₑ": {"at 15° from [110]": 4.7, "at 13° from [1−10]": 6.3, "normal to the ab plane": 29}, "hole_density_of_states_mass_mₑ": 6.8, "effective_density_of_valence_states_at_300_K_per_cm3": 4.4e+20, "valence_top_at": "near k = (0.38, 0.33, −0.04)", "distance_to_the_next_valence_band_of_its_spin_eV": 0.01, "distance_to_the_valence_top_of_the_other_spin_eV": 0.4}, "ground_state": {"method": "r²SCAN+U", "program": "dft", "energy_above_hull_meV_per_atom": 16, "magnetic_order": "ferrimagnetic"}, "notes_on_the_results": {"notes": ["The gap of these bands, 1.39 eV, is well under HSE06's, 2.83, but HSE06 can overstate the gaps of such compounds, so either may be the nearer.", "The remaining notes are on the crystal's structure and ground state.", "Another structure of this formula, one from the Materials Project in space group P1 too but with its atoms arranged differently, lies 16 meV per atom below the crystal."], "on_the_method": {"known_error": "We have no test on magnets or on bands as narrow as its electrons' and holes', whose masses depend strongly on the functional and the U, and whose real carriers often hop as small polarons."}}, "run_times": {"this_property": ["r²SCAN+U single point with band energies, 6 runs (16 atoms, 192 k-points, spin-polarised): from 25 s (bands at 132 k-points) to 1.8 min (bands at 320 k-points) on 16 vCPUs, summing to 4.8 min.", "BoltzTraP2, band interpolation and Boltzmann transport (16 atoms, 9 bands, 661 irreducible k-points): 9 s on 4 vCPUs (Intel Xeon).", "Together these used 77 vCPU-minutes."]}}